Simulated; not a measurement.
{"formula": "NaBaAuSnS4", "space_group": "I-4", "property": "electric field gradients and quadrupole couplings", "method": {"name": "r²SCAN+rVV10", "program": "dft", "known_error": "These runs use's own PAW data, which differ from the ground state's."}, "notes": ["The gradients are for atoms at rest. Vzz is the tensor's principal value of largest size. A coupling is the size of eQVzz/h, for the isotope's tabulated quadrupole moment Q (Stone, IAEA, INDC(NDS)-0833, 2021).", "Spin–orbit coupling is left out, which can move the gradients at and beside Au and Sn. In our tests it moved some heavy elements' by next to nothing, and Bi's in Bi₂Se₃ by over half."], "caution": "The crystal's structure or ground state is in some doubt; see the notes after the results.", "structure": {"cell": {"a": 7.066, "c": 8.054}, "sites": [["Na", "2a", 0, 0, 0], ["Ba", "2c", 0, 0.5, 0.25], ["Au", "2b", 0, 0, 0.5], ["Sn", "2d", 0, 0.5, 0.75], ["S", "8g", 0.1886, 0.2919, 0.5815]], "relaxed_in": "r²SCAN+rVV10", "starting_structure": "a calculated one from the Open Quantum Materials Database"}, "values": {"sites": {"Na": {"Vzz_1e21_V_per_m2": 1.73, "asymmetry": 0.0, "isotope": "23Na", "quadrupole_coupling_size_MHz": 4.34, "highest_NQR_line_MHz": 2.17}, "Ba": {"Vzz_1e21_V_per_m2": -2.66, "asymmetry": 0.0, "isotope": "137Ba", "quadrupole_coupling_size_MHz": 15.2, "highest_NQR_line_MHz": 7.6}, "Au": {"Vzz_1e21_V_per_m2": 31.1, "asymmetry": 0.0, "Vzz_axis": "along c", "isotope": "197Au", "quadrupole_coupling_size_MHz": 411, "highest_NQR_line_MHz": 206}, "Sn": {"Vzz_1e21_V_per_m2": 1.95, "asymmetry": 0.0}, "S": {"Vzz_1e21_V_per_m2": 12.2, "asymmetry": 0.54, "isotope": "33S", "quadrupole_coupling_size_MHz": 20.5, "highest_NQR_line_MHz": 10.7}}}, "ground_state": {"method": "r²SCAN+rVV10", "program": "dft", "energy_above_hull_meV_per_atom": 79, "magnetic_order": "none"}, "notes_on_the_results": {"notes": ["By Löwdin's projections in the DFT code, Au's d orbitals hold 9.76 electrons, and dxy + dx²−y² − (dxz + dyz)/2 − dz² is −0.03, with z along the axis of Vzz. These counts move charge from anions to cations, so they compare only between sites with like neighbours, and to about 0.03 electron. A positive imbalance makes Vzz more positive, but uneven p orbitals, which aren't counted, often outweigh it.", "The gradient at Au is less sure than the known error says. Those of linear gold(I) were 11 to 38% too small, and those of square-planar gold(III) up to 1.9 mm/s off, most of all where the measured one is near zero.", "The remaining notes are on the crystal's structure and ground state.", "At its size, the gap in r²SCAN+rVV10 is typically 20 to 40% too narrow, by our tests, and can be under half the real one."]}, "run_times": {"this_property": ["r²SCAN+rVV10 single point with electric field gradients (8 atoms, 192 k-points): 34 s on 4 vCPUs (Intel Xeon).", "r²SCAN+rVV10 single point (8 atoms, 192 k-points): 13 s on 4 vCPUs (AMD EPYC).", "Together these used 3.1 vCPU-minutes."]}}